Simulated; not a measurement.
{"formula": "Rb2Ba6Sb5HO", "space_group": "I4/mcm", "property": "electric field gradients and quadrupole couplings", "method": {"name": "r²SCAN+rVV10", "program": "dft", "known_error": "In our tests on 74 crystals, 83 quadrupole couplings of various elements lay typically 10% from the measured ones, and within 25% four times in five, though small ones can be far off."}, "notes": ["The gradients are for atoms at rest. Vzz is the tensor's principal value of largest size. A coupling is the size of eQVzz/h, for the isotope's tabulated quadrupole moment Q (Stone, IAEA, INDC(NDS)-0833, 2021). A site's number counts its element's sites in the structure's order.", "Spin–orbit coupling is left out, which can move the gradients at and beside Sb. In our tests it moved some heavy elements' by next to nothing, and Bi's in Bi₂Se₃ by over half.", "Our tests had no ²H. Where water or a CH₃, NH₃ or NH₄ group turns, a measured coupling is an average, and can be far smaller.", "The remaining notes are on the crystal's structure and ground state.", "Without spin–orbit coupling, a narrow gap in r²SCAN+rVV10 of a compound of Sb, Te, Hg or Tl can be too wide as well as too narrow."], "caution": "Some of these results are doubtful; see the notes after them.", "values": {"sites": {"Rb": {"Vzz_1e21_V_per_m2": 1.94, "asymmetry": 0.6, "isotope": "87Rb", "quadrupole_coupling_size_MHz": 6.26, "highest_NQR_line_MHz": 3.31}, "Ba1": {"Vzz_1e21_V_per_m2": 5.62, "asymmetry": 0.0, "isotope": "137Ba", "quadrupole_coupling_size_MHz": 32.1, "highest_NQR_line_MHz": 16.0}, "Ba2": {"Vzz_1e21_V_per_m2": 8.74, "asymmetry": 0.88, "isotope": "137Ba", "quadrupole_coupling_size_MHz": 49.9, "highest_NQR_line_MHz": 28.0}, "Sb1": {"Vzz_1e21_V_per_m2": 8.62, "asymmetry": 0.0, "Vzz_axis": "along c", "isotope": "121Sb", "quadrupole_coupling_size_MHz": 113, "highest_NQR_line_MHz": 33.9}, "Sb2": {"Vzz_1e21_V_per_m2": 45.5, "asymmetry": 0.1, "Vzz_axis": "towards a neighbouring Sb", "isotope": "121Sb", "quadrupole_coupling_size_MHz": 597, "highest_NQR_line_MHz": 179}, "O": {"Vzz_1e21_V_per_m2": -0.43, "asymmetry": 0.0, "isotope": "17O", "quadrupole_coupling_size_MHz": 0.264, "highest_NQR_line_MHz": 0.079}, "H": {"Vzz_1e21_V_per_m2": 0.27, "asymmetry": 0.0, "isotope": "2H", "quadrupole_coupling_size_MHz": 0.018, "highest_NQR_line_MHz": 0.014}}}, "structure": {"cell": {"a": 8.822, "c": 28.066}, "sites": [["Rb", "8h", 0.1677, 0.6677, 0], ["Ba", "8f", 0, 0, 0.0932], ["Ba", "16l", 0.1586, 0.6586, 0.194], ["Sb", "4a", 0, 0, 0.25], ["Sb", "16l", 0.116, 0.616, 0.3974], ["O", "4b", 0, 0.5, 0.25], ["H", "4c", 0, 0, 0]], "relaxed_in": "r²SCAN+rVV10", "starting_structure": "a calculated one from the Materials Project"}, "ground_state": {"method": "r²SCAN+rVV10", "program": "dft", "energy_above_hull_meV_per_atom": 16, "magnetic_order": "none"}, "notes_on_the_results": {"notes": ["By Löwdin's projections, Sb1's p orbital along the axis of Vzz holds 1.33 electrons, and the two across it 1.35 each on average; Sb2's p orbital along the axis of Vzz holds 0.95 electrons, and the two across it 1.48 each on average. These counts move charge from anions to cations, so they compare only between sites with like neighbours, and to about 0.03 electron. In our tests such counts followed large changes of a gradient, but not always those of about 10%.", "Where the asymmetry is near 1, Vzz's sign and axis say little."]}, "run_times": {"this_property": ["r²SCAN+rVV10 single point with electric field gradients (30 atoms, 36 k-points): 20 s on 16 vCPUs (AMD EPYC).", "r²SCAN+rVV10 single point (30 atoms, 36 k-points): 29 s on 16 vCPUs (AMD EPYC).", "Together these used 13 vCPU-minutes."]}}